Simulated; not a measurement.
{"formula": "ThAl", "space_group": "Cmcm", "property": "orbital make-up of the electronic states", "method": {"name": "r²SCAN, with Löwdin's projections of the states", "program": "our DFT code", "known_error": "In our tests on 61 crystals, our DFT code and VASP agreed within 0.05 eV on a centre and 1 point on a share nine times in ten, but another choice of orbitals often changes a share by 10 to 60% of itself, and typically moves a centre by 0.1 eV, or by 0.3 for an early metal's d and 0.7 for a metal's p."}, "notes": ["Our DFT code projects the states on free atoms' orbitals, made orthogonal by Löwdin's method, and our own script averages over energy, so counts and shares are approximate.", "A shell's centre is the mean energy of the middle 80% of its filled states, over all its element's atoms, and its marks are the means around their 10% and 90% points. Its count includes its share of the bonds, so a formally empty shell has one too.", "Energies are from the Fermi level, and states are counted down to −12 eV, or −17 for Th 6d and Al 3p. A shell may have gaps between its marks, so its centre is a mean and needn't be a level. Weight in a distant band can pull a mark far out, and the centre too.", "Densities of states are of both spins, and are converged to about 5%, except beside narrow peaks and in dips. Those at the Fermi level are averaged over about 0.1 eV, so beside a steep edge they take in its tail.", "The rest of the states lies in shells that aren't named, such as most elements' outer s, or in no orbital, as between the atoms. Most metals' empty p shells aren't projected on, so their neighbours' counts and shares take in part of that weight.", "The d shell of Th is wide enough to take in part of the neighbours' states, so its weight in the filled states and at the Fermi level can be too high.", "The f shell of Th is empty in the free atom, so its count is mixed in from other states, and its weight in the filled states and at the Fermi level depends much on the projection.", "These states are calculated without spin–orbit coupling, which would split Th 5f and Th 6d."], "caution": "The crystal's structure or ground state is in some doubt; see the notes after the results.", "values": {"filled_shells": {"Th 6d": {"electrons_per_atom": 2.9, "centre_eV": -1.55, "lower_mark_eV": -4.6, "upper_mark_eV": -0.3}, "Th 5f": {"electrons_per_atom": 0.3, "centre_eV": -1.12, "lower_mark_eV": -3.3, "upper_mark_eV": -0.2}, "Al 3p": {"electrons_per_atom": 2.1, "centre_eV": -1.86, "lower_mark_eV": -4.8, "upper_mark_eV": -0.5}}, "states_at_the_fermi_level_per_eV_per_atom": 0.61, "mean_states_per_eV_per_atom_in_ranges_from_the_fermi_level": {"−1.5 to 0 eV": 1.06, "−0.3 to 0 eV": 0.7, "0 to 0.3 eV": 0.71, "0 to 1.5 eV": 1.02}, "shares_at_the_fermi_level_percent": {"Th 6d": 64, "Al 3p": 16, "Th 5f": 12, "the rest": 8}, "states_at_the_fermi_level_per_eV_per_atom_of_its_element": {"Th 6d": 0.79, "Th 5f": 0.15, "Al 3p": 0.2}}, "structure": {"cell": {"a": 4.455, "b": 11.514, "c": 4.213}, "sites": [["Th", "4c", 0, 0.144, 0.25], ["Al", "4c", 0, 0.4306, 0.25]], "relaxed_in": "r²SCAN", "starting_structure": "a calculated one from the Materials Project"}, "ground_state": {"method": "r²SCAN", "program": "our DFT code", "energy_above_hull_meV_per_atom": 14, "magnetic_order": "antiferromagnetic"}, "notes_on_the_results": {"notes": ["Within 1.5 eV of the Fermi level the density of states, per eV and atom and averaged over about 0.1 eV, is highest (2.07) at the upper end of that range. Within 1.5 eV of the Fermi level it is lowest (0.52) at the lower end of that range.", "The remaining notes are on the crystal's structure and ground state.", "DFT often gives a metal weak moments that the real one lacks, so this one's may not be real."]}, "run_times": {"this_property": ["Our DFT code, r²SCAN single point with density of states, 2 runs (8 atoms, 216 k-points, 1,440-point k-mesh for the density of states, spin-polarised): 30 to 47 s each on 16 vCPUs (AMD EPYC)."]}}